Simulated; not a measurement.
{"material": "Ti₃Sb on Ge(110)", "family": "metallic compounds on silicon and germanium", "design": {"semiconductor": "Ge", "face": "(110)", "contact": "Ti3Sb"}, "name": "Ti₃Sb on Ge(110)", "semiconductor": "Ge", "semiconductor_face": "(110)", "contact": "Ti3Sb", "contact_structure": "relaxed from COD 1531827", "contact_space_group": "Pm-3n", "spin": "none, so any magnetic order is left out", "terminating_element": null, "segregated_element": null, "method": "Periodic cells of alternating semiconductor and contact, each with two interfaces and its own orientation of the contact, which takes the strain. The learned potential PET-MAD chose each cell's endings and arrangement. Our DFT code then relaxed all but the semiconductor's middle in r²SCAN (PAW, 480 eV). A barrier joins r²SCAN's Fermi level to the bulk's HSE06 band edges through the electrostatic potential in that middle, with spin–orbit coupling in the valence edge. It and the interface energy are means of the cell's two interfaces. The interface energy is against the bulk semiconductor and the strained contact, whose strain energy is the learned potential's, at the chemical potentials given, which are in the middle of any range that is left free, and against the pure element for any added atoms. That with no reservoir has each cell at the potentials that favour it least, of those that the two crystals allow. A relaxation has settled once its forces are under 0.12 eV/Å and the next step promises under 0.03 eV, or once they are under 0.35 eV/Å and two steps have gained under 0.03 eV.", "check_against_measurements": {"summary": "This method failed its comparison with measurements on such contacts. Against published barriers of 12 compound contacts on Si and Ge, half of them sputtered nitrides and most with one reading, it was 0.30 eV off (root mean square). The difference between two contacts was 0.36 eV off, which is worse than the 0.26 eV of predicting none, and had the right sign in only 7 of 18 pairs that differ by 0.2 eV or more. Three of the nitrides, including the worst miss, had an amorphous layer at the interface, which the calculation lacks, but it fails without them too. SiGe and interface energies are unchecked. So these values are this method's, and aren't known to be a real contact's.", "properties": {}}, "known_limit": "In the comparison with measurements, six of the seven contacts on Ge whose electron barriers were calculated under 0.35 eV measure 0.49 to 0.60 eV. So a low calculated electron barrier on Ge, or a high one for holes, is probably not a real contact's.", "notes": ["every interface is clean and at 0 K; the search lets the outer 3 to 4 Å of each crystal mix, which for a reactive metal can take up most or all of the contact, as that may be only 11 Å thick", "the search is short and can miss the lowest arrangement, and the barriers have no image lowering or band bending", "the k-mesh is shifted to leave out the zone's centre, so states at a band's very edge aren't sampled; a negative barrier means that the Fermi level lies in the band, and its size is rough", "VASP supplied the band edges' small steps from the k-mesh to the true extrema, and the spin–orbit shift"], "caution": "Some of these results are doubtful; see the notes after them.", "electron_barrier_eV": 0.58, "hole_barrier_eV": 0.07, "hse06_band_gap_eV": 0.65, "interface_energy_J_per_m2": -0.1, "interface_energy_with_no_reservoir_J_per_m2": 0.31, "values_are": "means over the cells", "cells_without_a_result": 0, "barrier_standard_error_eV": 0.14, "barrier_standard_error_is": "from the 0.14 eV by which such a contact's cells usually scatter", "chemical_potentials_against_the_elements_eV": {"Ge": 0.0, "Ti": -0.29, "Sb": -0.87}, "cells": [{"contact_face": "(110)", "contact_strains_percent": [-5.5, -5.5], "area_angstrom2": 68.3, "formula": "Ge75Sb12Ti48", "electron_barrier_eV": 0.58, "hole_barrier_eV": 0.07, "interface_energy_J_per_m2": -0.1, "rough_electron_barriers_at_the_semiconductors_upper_and_lower_faces_from_the_field_in_its_middle_eV": [0.7, 0.47], "depth_of_the_deepest_atom_whose_bonding_differs_from_the_bulks_angstrom": 4.1, "k_mesh": [4, 4, 1], "largest_force_eV_per_angstrom": 0.115, "relaxation_settled": true, "thickest_mixed_layer_angstrom": 3.9, "contact_atoms": 60, "contact_atoms_over_3.6_angstrom_from_the_semiconductors": 29, "structure_from_the_learned_potential": {"lattice_angstrom": [[4.013, 5.676, 0.0], [-8.027, 5.676, 0.0], [3.304, -1.13, 38.609]], "species": ["Ti", "Ti", "Ti", "Ti", "Sb", "Sb", "Sb", "Sb", "Ti", "Ti", "Ti", "Ge", "Ti", "Ge", "Ti", "Ge", "Ge", "Ti", "Ge", "Ti", "Ge", "Ge", "Ti", "Ti", "Ge", "Ti", "Ge", "Ge", "Ge", "Ge", "Ge", "Ge", "Ge", "Ge", "Ge", "Ge", "Ge", "Ge", "Ge", "Ge", "Ge", "Ge", "Ge", "Ge", "Ge", "Ge", "Ge", "Ge", "Ge", "Ge", "Ge", "Ge", "Ge", "Ge", "Ge", "Ge", "Ge", "Ge", "Ge", "Ge", "Ge", "Ge", "Ge", "Ge", "Ge", "Ge", "Ge", "Ge", "Ge", "Ge", "Ge", "Ge", "Ge", "Ge", "Ge", "Ge", "Ge", "Ge", "Ge", "Ge", "Ge", "Ge", "Ge", "Ge", "Ge", "Ge", "Ge", "Ge", "Ti", "Ge", "Ti", "Ge", "Ti", "Ge", "Ge", "Ge", "Ti", "Ti", "Ti", "Ti", "Ti", "Ti", "Ti", "Ti", "Ti", "Ti", "Ti", "Sb", "Sb", "Sb", "Sb", "Ti", "Ti", "Ti", "Ti", "Ti", "Ti", "Ti", "Ti", "Ti", "Ti", "Ti", "Ti", "Sb", "Sb", "Sb", "Sb", "Ti", "Ti", "Ti", "Ti", "Ti", "Ti", "Ti", "Ti"], "cartesian_positions_angstrom": [[1.684, 4.383, -16.424], [-2.353, 7.326, -16.406], [-1.469, 4.349, -16.416], [-5.472, 7.305, -16.144], [-3.93, 5.177, -15.442], [0.087, 6.476, -15.499], [-3.681, 9.459, -15.394], [-0.124, 2.108, -15.415], [-2.536, 2.94, -14.359], [2.564, 5.665, -14.11], [-1.178, 8.654, -13.985], [1.828, 3.123, -13.918], [-6.384, 5.853, -13.771], [-1.09, 4.635, -13.142], [-3.878, 7.796, -13.059], [-3.863, 5.139, -12.581], [0.693, 6.975, -12.577], [-0.646, 1.916, -12.244], [-4.137, 10.581, -11.879], [1.332, 4.504, -11.72], [-6.099, 7.532, -11.643], [-2.079, 9.23, -11.593], [-1.779, 6.612, -11.385], [-3.42, 3.25, -10.769], [-0.97, 3.98, -10.649], [-4.12, 8.447, -10.04], [-3.824, 5.767, -9.874], [2.658, 6.47, -9.848], [0.137, 6.034, -9.632], [-2.055, 8.293, -8.302], [-6.154, 6.578, -9.357], [-1.994, 2.726, -8.124], [-3.934, 10.507, -8.379], [2.13, 2.936, -7.959], [-4.061, 4.117, -7.996], [0.017, 4.201, -7.937], [-2.007, 7.095, -6.02], [-6.02, 7.095, -6.02], [2.007, 7.095, -6.02], [-4.013, 5.676, -6.02], [-8.027, 5.676, -6.02], [0.0, 5.676, -6.02], [-4.013, 4.257, -4.013], [-4.013, 9.932, -4.013], [0.0, 4.257, -4.013], [-2.007, 8.514, -4.013], [-6.02, 8.514, -4.013], [-2.007, 2.838, -4.013], [-2.007, 7.095, -2.007], [-6.02, 7.095, -2.007], [2.007, 7.095, -2.007], [-4.013, 5.676, -2.007], [-8.027, 5.676, -2.007], [0.0, 5.676, -2.007], [-4.013, 4.257, 0.0], [-4.013, 9.932, 0.0], [0.0, 4.257, 0.0], [-2.007, 8.514, 0.0], [-6.02, 8.514, 0.0], [-2.007, 2.838, 0.0], [-2.007, 7.095, 2.007], [-6.02, 7.095, 2.007], [2.007, 7.095, 2.007], [-4.013, 5.676, 2.007], [-8.027, 5.676, 2.007], [0.0, 5.676, 2.007], [-4.013, 4.257, 4.013], [-4.013, 9.932, 4.013], [0.0, 4.257, 4.013], [-2.007, 8.514, 4.013], [-6.02, 8.514, 4.013], [-2.007, 2.838, 4.013], [-2.007, 7.095, 6.02], [-6.02, 7.095, 6.02], [2.007, 7.095, 6.02], [-4.013, 5.676, 6.02], [-8.027, 5.676, 6.02], [0.0, 5.676, 6.02], [2.0, 2.926, 7.988], [-3.962, 9.918, 8.006], [-0.048, 4.291, 8.039], [-2.007, 8.456, 8.049], [-3.936, 4.299, 8.108], [-1.962, 2.716, 8.138], [-2.665, 6.784, 9.85], [-5.928, 7.188, 9.981], [-7.778, 5.476, 10.135], [-0.554, 5.38, 10.199], [-4.744, 4.967, 10.489], [-3.149, 3.01, 10.607], [-0.708, 2.225, 10.676], [-2.662, 9.561, 11.862], [-1.112, 7.502, 12.009], [1.392, 6.681, 12.043], [1.476, 2.727, 12.043], [-2.651, 5.286, 12.099], [-4.145, 7.367, 12.218], [3.028, 4.823, 12.506], [-0.157, 4.562, 12.61], [-6.591, 6.086, 13.486], [-4.681, 4.61, 13.555], [-2.638, 3.178, 13.606], [-0.559, 1.867, 13.609], [-3.134, 8.939, 14.338], [-2.065, 6.156, 14.384], [0.908, 6.128, 14.51], [1.926, 3.277, 14.501], [-4.604, 6.782, 15.432], [3.438, 5.402, 15.451], [-0.611, 3.988, 15.475], [-0.608, 8.256, 15.557], [0.942, 1.876, 16.523], [-3.077, 4.743, 16.536], [-6.159, 4.642, 16.523], [-2.121, 1.82, 16.542], [-4.618, 8.935, 17.37], [-0.599, 6.111, 17.417], [-2.627, 7.51, 17.397], [1.42, 4.694, 17.404], [-5.085, 6.132, 18.32], [-1.082, 3.331, 18.313], [-0.114, 0.382, 18.302], [-4.128, 3.243, 18.348], [1.404, 2.561, 19.334], [-2.595, 5.432, 19.366], [-2.618, 9.605, 19.347], [1.405, 6.816, 19.356], [2.922, 4.7, 20.367], [-1.054, 7.567, 20.521], [-4.183, 7.451, 20.483], [-0.114, 4.662, 20.411], [-6.68, 6.08, 21.205], [-2.558, 3.297, 21.238], [-4.614, 4.665, 21.269], [-0.6, 1.868, 21.281]]}, "structure_relaxed_in_r2scan": {"lattice_angstrom": [[4.013, 5.676, 0.0], [-8.027, 5.676, 0.0], [3.28, -1.131, 38.664]], "species": ["Ti", "Ti", "Ti", "Ti", "Sb", "Sb", "Sb", "Sb", "Ti", "Ti", "Ti", "Ge", "Ti", "Ge", "Ti", "Ge", "Ge", "Ti", "Ge", "Ti", "Ge", "Ge", "Ti", "Ti", "Ge", "Ti", "Ge", "Ge", "Ge", "Ge", "Ge", "Ge", "Ge", "Ge", "Ge", "Ge", "Ge", "Ge", "Ge", "Ge", "Ge", "Ge", "Ge", "Ge", "Ge", "Ge", "Ge", "Ge", "Ge", "Ge", "Ge", "Ge", "Ge", "Ge", "Ge", "Ge", "Ge", "Ge", "Ge", "Ge", "Ge", "Ge", "Ge", "Ge", "Ge", "Ge", "Ge", "Ge", "Ge", "Ge", "Ge", "Ge", "Ge", "Ge", "Ge", "Ge", "Ge", "Ge", "Ge", "Ge", "Ge", "Ge", "Ge", "Ge", "Ge", "Ge", "Ge", "Ge", "Ti", "Ge", "Ti", "Ge", "Ti", "Ge", "Ge", "Ge", "Ti", "Ti", "Ti", "Ti", "Ti", "Ti", "Ti", "Ti", "Ti", "Ti", "Ti", "Sb", "Sb", "Sb", "Sb", "Ti", "Ti", "Ti", "Ti", "Ti", "Ti", "Ti", "Ti", "Ti", "Ti", "Ti", "Ti", "Sb", "Sb", "Sb", "Sb", "Ti", "Ti", "Ti", "Ti", "Ti", "Ti", "Ti", "Ti"], "cartesian_positions_angstrom": [[1.708, 4.364, -16.42], [-2.337, 7.333, -16.402], [-1.441, 4.327, -16.435], [-5.449, 7.306, -16.125], [-3.918, 5.157, -15.469], [0.118, 6.485, -15.522], [-3.644, 9.492, -15.413], [-0.105, 2.077, -15.434], [-2.519, 2.938, -14.348], [2.566, 5.676, -14.108], [-1.152, 8.627, -13.979], [1.872, 3.127, -13.915], [-6.398, 5.807, -13.753], [-1.014, 4.568, -13.141], [-3.827, 7.779, -13.107], [-3.902, 5.11, -12.585], [0.736, 6.955, -12.557], [-0.62, 1.902, -12.232], [-4.125, 10.582, -11.872], [1.338, 4.508, -11.684], [-6.063, 7.544, -11.681], [-2.051, 9.2, -11.592], [-1.806, 6.574, -11.433], [-3.435, 3.207, -10.765], [-1.004, 3.969, -10.652], [-4.085, 8.451, -10.046], [-3.809, 5.788, -9.87], [2.612, 6.518, -9.812], [0.103, 6.065, -9.638], [-2.102, 8.345, -8.265], [-6.148, 6.671, -9.331], [-2.013, 2.771, -8.098], [-4.027, 10.462, -8.37], [2.133, 2.977, -7.901], [-4.099, 4.136, -8.01], [0.005, 4.218, -7.932], [-2.007, 7.095, -6.02], [-6.02, 7.095, -6.02], [2.007, 7.095, -6.02], [-4.013, 5.676, -6.02], [-8.027, 5.676, -6.02], [0.0, 5.676, -6.02], [-4.013, 4.257, -4.013], [-4.013, 9.932, -4.013], [0.0, 4.257, -4.013], [-2.007, 8.514, -4.013], [-6.02, 8.514, -4.013], [-2.007, 2.838, -4.013], [-2.007, 7.095, -2.007], [-6.02, 7.095, -2.007], [2.007, 7.095, -2.007], [-4.013, 5.676, -2.007], [-8.027, 5.676, -2.007], [0.0, 5.676, -2.007], [-4.013, 4.257, 0.0], [-4.013, 9.932, 0.0], [0.0, 4.257, 0.0], [-2.007, 8.514, 0.0], [-6.02, 8.514, 0.0], [-2.007, 2.838, 0.0], [-2.007, 7.095, 2.007], [-6.02, 7.095, 2.007], [2.007, 7.095, 2.007], [-4.013, 5.676, 2.007], [-8.027, 5.676, 2.007], [0.0, 5.676, 2.007], [-4.013, 4.257, 4.013], [-4.013, 9.932, 4.013], [0.0, 4.257, 4.013], [-2.007, 8.514, 4.013], [-6.02, 8.514, 4.013], [-2.007, 2.838, 4.013], [-2.007, 7.095, 6.02], [-6.02, 7.095, 6.02], [2.007, 7.095, 6.02], [-4.013, 5.676, 6.02], [-8.027, 5.676, 6.02], [0.0, 5.676, 6.02], [1.991, 2.927, 7.978], [-3.968, 9.91, 7.988], [-0.062, 4.288, 8.022], [-2.028, 8.45, 8.046], [-3.949, 4.272, 8.089], [-1.986, 2.703, 8.134], [-2.623, 6.831, 9.875], [-5.989, 7.168, 9.948], [-7.812, 5.489, 10.094], [-0.554, 5.368, 10.188], [-4.681, 5.023, 10.461], [-3.14, 3.017, 10.629], [-0.709, 2.245, 10.692], [-2.631, 9.594, 11.827], [-1.093, 7.509, 12.074], [1.402, 6.663, 12.026], [1.508, 2.733, 12.018], [-2.641, 5.286, 12.117], [-4.11, 7.394, 12.23], [3.057, 4.831, 12.477], [-0.166, 4.573, 12.606], [-6.588, 6.109, 13.525], [-4.663, 4.639, 13.58], [-2.642, 3.155, 13.605], [-0.536, 1.885, 13.641], [-3.144, 8.955, 14.319], [-2.068, 6.144, 14.389], [0.905, 6.1, 14.504], [1.944, 3.297, 14.481], [-4.598, 6.799, 15.45], [3.435, 5.406, 15.466], [-0.611, 3.988, 15.5], [-0.613, 8.246, 15.54], [0.946, 1.882, 16.524], [-3.083, 4.743, 16.544], [-6.164, 4.638, 16.516], [-2.124, 1.814, 16.55], [-4.607, 8.94, 17.354], [-0.606, 6.105, 17.424], [-2.624, 7.497, 17.392], [1.42, 4.701, 17.402], [-5.079, 6.131, 18.327], [-1.09, 3.339, 18.34], [-0.113, 0.386, 18.304], [-4.131, 3.248, 18.369], [1.42, 2.578, 19.331], [-2.592, 5.439, 19.399], [-2.626, 9.595, 19.356], [1.401, 6.813, 19.364], [2.92, 4.704, 20.411], [-1.057, 7.559, 20.582], [-4.196, 7.448, 20.561], [-0.086, 4.676, 20.462], [-6.699, 6.1, 21.197], [-2.538, 3.279, 21.239], [-4.633, 4.662, 21.269], [-0.586, 1.86, 21.265]]}}], "notes_on_the_results": {"notes": ["at hole barriers under 0.02 eV the Fermi level is inside r²SCAN's own valence band, whose holes may hold the barrier up", "in its cell the two crystals have mixed, so the interface isn't abrupt: the barrier there is that of the mixed layer found, and not of the contact's own crystal and face, and the interface energy includes the heat of that reaction, as far as this thin cell and short search let it go", "the search could add or remove atoms at the chemical potentials given, as if from a reservoir, and the interface energy includes what that gained; had the two crystals been their only source, with pure elements left over, the same cells would give 0.31 J/m², or less if those elements reacted in turn"]}, "run_times": ["structure search with the learned potential PET-MAD (135 atoms): 766 s on 16 vCPUs (AMD EPYC).", "r²SCAN relaxation in our DFT code (135 atoms): 125 s on 16 vCPUs (AMD EPYC).", "r²SCAN single point in our DFT code (135 atoms): 794 s on 16 vCPUs (AMD EPYC)."]}